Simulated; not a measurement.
{"material": "amorphous SiO₂/largely crystalline HfO₂ with an oxide layer of 50% Ce and 50% Dy", "family": "dipole layers between amorphous silica and largely crystalline hafnia", "design": {"dopant": "Ce", "codopant": "Dy", "share": 50}, "added_cations_1e14_per_cm2": {"Ce": 3.63, "Dy": 3.63}, "method": "Learned potentials made this structure. NEP89 quenched the two films, and PET-MAD relaxed them, and then, with every mass set to 25 u, melted the middle of the stack at 5000 K, held it at 3200 K for 4.5 ps, cooled it to 1400 K in 9 ps and then to 100 K, and relaxed it. r²SCAN in our DFT code at 500 eV (PAW, Γ point, dipole correction) then relaxed it for up to 12 steps, towards 0.12 eV/Å. Atoms tagged 0 stayed where the potentials put them, and those tagged 2 moved as one body. The undoped stacks' and crystalline oxides' values were calculated beforehand in our DFT code, with the same PAW files. A threshold shift is the vacuum step of a blank, which is the same stack with a layer of HfO₂, less this stack's. The learned potential is poor for open 4f shells, so it melted Y in place of Dy, and only the DFT relaxation tells the two apart. There Dy is trivalent, with its 4f electrons held in the core, so their levels are left out of the gap.", "check_against_measurements": "This method missed its check: for six elements, differences between mean shifts were 0.32 V off, where 0.25 was allowed and predicting no change gives 0.44. That supports a large change's direction, and not its size. The other quantities are unchecked. No measured shift was compared for Ce. Measured with Dy alone, in other stacks: about −0.25 V from a 1 nm cap, of which an unknown share reached the interface (Van Elshocht et al., Journal of Vacuum Science and Technology B 27, 209, 2009).", "limits": "There is no silicon channel, gate metal or fixed charge, and the layer was put at the interface by hand. The potentials have no explicit long-range electrostatics. PET-MAD's energies favour large dipoles more than r²SCAN's do, so it probably exaggerates differences between layers. The slab's free faces can set its gap. The melt's height is fixed by an assumed volume for each oxide, which the added thickness mostly repeats.", "note": "This is one small glass. Its step scatters from glass to glass by 0.6 to 1.2 V, depending on the layer, so only the mean of many is a prediction. A state's shares are as our DFT code divides it among the atoms, and another division would give other shares.", "caution": "Some of these results are doubtful; see the notes after them.", "zero_of_the_shifts": "The blank only adds HfO₂ to HfO₂, which should shift nothing, yet its vacuum step lies 0.26 ± 0.05 V from that of the stack with no layer, for an unknown cause. So the zero of these shifts is unsure by about that much, and those from the blank were mostly more negative than the measured ones.", "threshold_shift_of_all_cells_V": {"mean": -0.493, "standard_error": 0.064, "cells": 121, "mean_from_the_stack_with_no_layer": -0.224}, "r2SCAN": {"vacuum_step_hafnia_less_silica_eV": -1.534, "slab_gap_eV": 0.999, "highest_filled_state_shares": {"O": 0.95, "Si": 0.04, "Hf": 0.0, "Ce": 0.0, "Dy": 0.01}, "lowest_empty_state_shares": {"O": 0.04, "Si": 0.0, "Hf": 0.0, "Ce": 0.96, "Dy": 0.0}, "threshold_shift_V": 0.117, "largest_force_left_eV_per_angstrom": 0.11, "dopants": {"Ce": {"effective_coordination_number": 5.16, "oxygen_bond_angstrom": 2.259, "share_of_its_oxygens_on_Si": 0.3, "share_of_its_oxygens_on_Hf": 0.74}, "Dy": {"effective_coordination_number": 5.57, "oxygen_bond_angstrom": 2.281, "share_of_its_oxygens_on_Si": 0.86, "share_of_its_oxygens_on_Hf": 0.29}}, "Si_O_Si_bridges": 40, "oxygens_on_one_Si": 17, "O_O_bonds": 0}, "structure_from_the_learned_potentials": {"cell_angstrom": [10.5, 10.5, 30.0], "elements": "O O O O O O Si O O O O O Si Si O O Si O O Si O O Si Si O O O Si O Si Si O O O O O Si O O O Si O O Si Si Si O Si Si Si Si Si O O Si Si O O O O O Si O O Si O O O O O O O Hf O Hf Hf O Hf Hf Hf O Hf O O O O O O O Hf Hf O Hf Hf O O O O Hf O O O Hf O O O O Hf O O O O O Hf O O O Hf Hf Hf O Hf O O O Hf Hf O O O O O O O O O O Hf Hf O O O Hf O O Ce O O O O Dy O Dy O Dy Dy O O Ce Ce O Ce O O O O", "tags": "1101110100001111010000111111010101100110101000101111100111111001100000012111212122221221212121112122112121121112211121111222212211221222212111221111111111111111111111", "positions_angstrom": [[10.294, 1.332, 12.852], [4.952, 9.113, 12.787], [5.738, 10.232, 6.596], [2.011, 6.899, 16.646], [2.872, 4.809, 13.269], [4.862, 3.035, 9.353], [6.43, 6.566, 7.824], [2.835, 6.915, 11.747], [1.25, 0.537, 7.709], [0.655, 1.933, 5.588], [3.642, 8.702, 7.034], [6.142, 5.999, 9.346], [8.043, 3.368, 10.84], [5.43, 4.518, 10.009], [10.064, 1.336, 9.402], [1.137, 0.817, 17.082], [0.728, 7.141, 8.225], [2.351, 1.946, 9.659], [9.621, 7.134, 5.678], [8.644, 1.46, 8.563], [10.139, 5.967, 7.982], [3.02, 0.403, 5.916], [4.848, 3.307, 16.245], [9.912, 10.377, 13.549], [8.733, 7.04, 13.948], [8.815, 2.858, 14.798], [10.05, 9.013, 12.6], [2.864, 5.282, 11.748], [0.461, 9.756, 5.483], [7.969, 7.63, 15.325], [0.999, 1.764, 8.745], [4.147, 4.904, 10.881], [2.16, 6.698, 7.572], [1.24, 7.474, 9.725], [8.242, 2.85, 12.371], [4.944, 6.432, 7.109], [1.363, 0.512, 6.092], [7.783, 2.385, 9.589], [6.709, 8.537, 14.813], [7.773, 0.113, 8.337], [3.979, 1.586, 9.639], [8.379, 9.39, 6.166], [10.06, 6.445, 11.839], [7.14, 9.61, 7.223], [4.124, 10.233, 6.973], [3.674, 7.267, 7.744], [5.754, 1.058, 13.458], [10.28, 2.947, 6.573], [2.704, 7.871, 10.384], [10.079, 7.454, 13.112], [4.654, 0.319, 12.59], [9.585, 2.701, 13.365], [1.487, 4.77, 11.016], [0.056, 8.493, 7.629], [9.87, 8.713, 6.176], [5.512, 7.936, 13.852], [0.659, 10.128, 14.578], [2.637, 9.266, 11.118], [9.38, 4.262, 10.537], [8.488, 0.028, 14.192], [10.376, 4.117, 12.998], [9.252, 5.818, 6.626], [8.962, 2.128, 7.111], [6.661, 4.184, 11.017], [10.47, 4.912, 11.544], [9.746, 4.379, 5.982], [3.961, 7.389, 9.34], [6.796, 8.162, 7.887], [7.65, 5.815, 7.031], [4.055, 0.388, 8.467], [0.745, 3.134, 7.889], [4.536, 0.939, 11.044], [5.134, 6.731, 22.987], [5.185, 4.188, 20.653], [3.764, 8.203, 16.794], [10.164, 2.538, 16.687], [5.133, 2.847, 24.46], [6.72, 8.153, 20.346], [3.384, 4.143, 24.09], [1.567, 0.573, 19.127], [1.634, 2.848, 24.463], [6.885, 9.394, 24.088], [10.384, 0.364, 22.702], [6.884, 2.893, 22.506], [10.369, 2.038, 18.835], [5.136, 8.099, 24.458], [5.134, 0.04, 24.512], [4.182, 7.686, 14.798], [3.382, 2.892, 22.505], [1.703, 5.814, 18.477], [3.384, 9.394, 24.088], [2.866, 9.463, 18.465], [6.882, 4.143, 24.09], [10.225, 3.225, 20.47], [5.014, 9.407, 20.32], [0.267, 4.84, 19.539], [3.384, 0.365, 22.698], [2.622, 9.457, 15.799], [8.632, 6.73, 22.988], [10.387, 8.144, 22.502], [5.094, 1.716, 16.656], [8.515, 4.264, 20.579], [10.384, 9.391, 24.089], [1.594, 1.997, 20.82], [3.385, 5.616, 22.701], [6.794, 4.379, 18.763], [6.908, 1.757, 18.827], [1.634, 6.729, 22.986], [7.429, 9.676, 19.292], [8.662, 1.662, 20.809], [4.647, 4.53, 17.296], [8.634, 8.098, 24.459], [8.634, 0.04, 24.517], [6.868, 3.071, 20.364], [5.149, 1.696, 20.845], [1.67, 9.598, 20.649], [10.385, 2.891, 22.508], [8.638, 0.684, 18.891], [0.06, 8.234, 20.316], [3.513, 2.946, 20.437], [9.117, 4.109, 17.305], [5.135, 1.48, 22.987], [3.385, 8.143, 22.503], [1.634, 5.289, 24.513], [5.134, 5.289, 24.515], [5.065, 5.476, 19.085], [1.634, 1.48, 22.99], [8.635, 2.849, 24.463], [5.024, 6.913, 20.867], [1.275, 4.362, 17.094], [8.63, 5.289, 24.516], [6.882, 5.616, 22.7], [1.672, 6.991, 20.724], [6.888, 8.144, 22.502], [1.634, 8.098, 24.457], [6.886, 0.368, 22.7], [1.635, 0.039, 24.515], [3.321, 8.316, 20.303], [10.383, 4.143, 24.092], [6.605, 6.899, 18.815], [0.857, 2.743, 15.047], [9.062, 8.411, 16.212], [8.636, 1.481, 22.991], [10.382, 5.616, 22.702], [3.033, 4.636, 19.496], [8.54, 5.602, 18.556], [10.259, 9.835, 18.995], [7.511, 6.226, 15.98], [5.998, 6.517, 13.291], [5.325, 9.345, 17.209], [7.223, 4.988, 14.186], [3.287, 1.664, 18.893], [2.508, 8.769, 13.33], [8.74, 1.095, 16.921], [2.458, 1.204, 15.263], [7.046, 1.299, 15.144], [3.196, 0.407, 13.333], [3.637, 7.028, 18.62], [0.561, 8.942, 16.62], [1.872, 4.842, 15.133], [6.102, 3.535, 15.226], [5.179, 0.371, 18.624], [0.895, 7.236, 14.034], [0.136, 7.256, 18.521], [8.678, 7.346, 20.714], [3.427, 3.232, 15.44]]}, "structure_after_r2SCAN": {"cell_angstrom": [10.5, 10.5, 30.0], "elements": "O O O O O O Si O O O O O Si Si O O Si O O Si O O Si Si O O O Si O Si Si O O O O O Si O O O Si O O Si Si Si O Si Si Si Si Si O O Si Si O O O O O Si O O Si O O O O O O O Hf O Hf Hf O Hf Hf Hf O Hf O O O O O O O Hf Hf O Hf Hf O O O O Hf O O O Hf O O O O Hf O O O O O Hf O O O Hf Hf Hf O Hf O O O Hf Hf O O O O O O O O O O Hf Hf O O O Hf O O Ce O O O O Dy O Dy O Dy Dy O O Ce Ce O Ce O O O O", "tags": "1101110100001111010000111111010101100110101000101111100111111001100000012111212122221221212121112122112121121112211121111222212211221222212111221111111111111111111111", "positions_angstrom": [[10.148, 1.472, 12.586], [4.862, 9.16, 12.598], [5.738, 10.232, 6.596], [1.76, 6.943, 16.26], [2.818, 4.836, 13.088], [4.863, 3.073, 9.251], [6.43, 6.566, 7.824], [2.822, 6.983, 11.675], [1.25, 0.537, 7.709], [0.655, 1.933, 5.588], [3.642, 8.702, 7.034], [6.142, 5.999, 9.346], [8.009, 3.395, 10.814], [5.401, 4.535, 9.946], [10.063, 1.338, 9.395], [0.891, 0.936, 16.743], [0.728, 7.141, 8.225], [2.354, 1.986, 9.631], [9.621, 7.134, 5.678], [8.644, 1.46, 8.563], [10.139, 5.967, 7.982], [3.02, 0.403, 5.916], [4.576, 3.477, 15.883], [9.73, 10.516, 13.244], [8.558, 7.133, 13.587], [8.672, 3.063, 14.701], [9.814, 9.156, 12.285], [2.799, 5.357, 11.583], [0.461, 9.756, 5.483], [7.84, 7.606, 15.008], [0.999, 1.764, 8.745], [4.068, 4.932, 10.73], [2.16, 6.698, 7.572], [1.235, 7.516, 9.703], [8.241, 3.072, 12.387], [4.944, 6.432, 7.109], [1.363, 0.512, 6.092], [7.762, 2.363, 9.602], [6.538, 8.493, 14.619], [7.773, 0.113, 8.337], [3.975, 1.636, 9.562], [8.379, 9.39, 6.166], [9.906, 6.575, 11.503], [7.14, 9.61, 7.223], [4.124, 10.233, 6.973], [3.674, 7.267, 7.744], [5.668, 1.104, 13.308], [10.28, 2.947, 6.573], [2.701, 7.937, 10.316], [9.894, 7.595, 12.765], [4.592, 0.348, 12.442], [9.705, 2.861, 13.383], [1.409, 4.894, 10.849], [0.056, 8.493, 7.629], [9.87, 8.713, 6.176], [5.359, 7.941, 13.618], [0.49, 10.209, 14.261], [2.6, 9.353, 10.988], [9.318, 4.287, 10.407], [8.341, 0.189, 13.959], [10.335, 4.363, 12.876], [9.252, 5.818, 6.626], [8.962, 2.128, 7.111], [6.59, 4.178, 11.008], [10.384, 5.043, 11.359], [9.746, 4.379, 5.982], [3.961, 7.389, 9.34], [6.796, 8.162, 7.887], [7.65, 5.815, 7.031], [4.055, 0.388, 8.467], [0.745, 3.134, 7.889], [4.54, 1.002, 10.939], [4.829, 6.878, 22.616], [4.867, 4.312, 20.305], [3.544, 8.276, 16.495], [9.953, 2.629, 16.425], [4.828, 2.994, 24.089], [6.418, 8.272, 19.97], [3.078, 4.29, 23.719], [1.284, 0.681, 18.826], [1.329, 2.995, 24.091], [6.58, 9.541, 23.716], [10.079, 0.511, 22.33], [6.578, 3.04, 22.134], [10.142, 2.102, 18.54], [4.831, 8.246, 24.087], [4.828, 0.187, 24.141], [4.0, 7.709, 14.537], [3.077, 3.04, 22.134], [1.409, 5.9, 18.121], [3.079, 9.541, 23.716], [2.496, 9.506, 18.1], [6.576, 4.29, 23.719], [9.911, 3.373, 20.107], [4.71, 9.52, 19.926], [0.005, 4.98, 19.207], [3.079, 0.512, 22.327], [2.415, 9.528, 15.485], [8.327, 6.877, 22.617], [10.082, 8.291, 22.13], [4.882, 1.918, 16.364], [8.205, 4.412, 20.202], [10.079, 9.538, 23.718], [1.308, 2.126, 20.475], [3.08, 5.763, 22.33], [6.439, 4.497, 18.393], [6.656, 1.882, 18.471], [1.328, 6.876, 22.614], [7.14, 9.799, 18.946], [8.368, 1.806, 20.458], [4.347, 4.765, 16.859], [8.329, 8.246, 24.088], [8.328, 0.187, 24.146], [6.569, 3.214, 19.997], [4.861, 1.823, 20.465], [1.378, 9.726, 20.332], [10.08, 3.038, 22.137], [8.365, 0.794, 18.586], [-0.235, 8.335, 19.949], [3.215, 3.05, 20.076], [8.784, 4.014, 17.246], [4.83, 1.627, 22.616], [3.08, 8.29, 22.132], [1.328, 5.436, 24.142], [4.828, 5.436, 24.143], [4.753, 5.59, 18.734], [1.329, 1.627, 22.618], [8.33, 2.996, 24.092], [4.722, 7.036, 20.494], [0.878, 4.446, 16.699], [8.325, 5.436, 24.145], [6.577, 5.763, 22.329], [1.381, 7.108, 20.367], [6.582, 8.291, 22.131], [1.328, 8.245, 24.086], [6.581, 0.515, 22.329], [1.33, 0.186, 24.144], [3.019, 8.438, 19.949], [10.078, 4.29, 23.721], [6.296, 7.028, 18.426], [0.533, 2.75, 14.591], [8.899, 8.424, 15.905], [8.331, 1.628, 22.62], [10.076, 5.763, 22.331], [2.748, 4.704, 19.073], [8.201, 5.715, 18.119], [9.978, 9.934, 18.651], [7.513, 6.158, 15.65], [5.831, 6.54, 13.018], [5.036, 9.478, 16.859], [7.086, 4.953, 13.73], [3.0, 1.739, 18.545], [2.386, 8.849, 13.157], [8.541, 1.16, 16.634], [2.237, 1.279, 14.952], [6.927, 1.51, 14.929], [3.122, 0.466, 13.151], [3.323, 7.126, 18.282], [0.342, 9.083, 16.32], [1.646, 5.035, 14.803], [5.823, 3.693, 14.846], [4.924, 0.529, 18.269], [0.703, 7.353, 13.695], [-0.086, 7.393, 18.144], [8.383, 7.488, 20.33], [3.102, 3.314, 15.182]]}, "notes_on_the_results": {"known_limit": "Where our DFT code holds a lanthanide's 4f shell in the core, it uses pslibrary's PAW files with an added f projector. That projector was set by agreement with VASP, so a repeat in VASP isn't wholly independent. "}, "run_times": ["melt and quench of 2 cells with the learned potential PET-MAD, 64 runs (166 atoms): 2,069 to 6,482 s each on 4 vCPUs (AMD EPYC, Intel Xeon).", "r²SCAN relaxation in our DFT code, 128 runs (166 atoms): 449 to 12,205 s each on 16 vCPUs (AMD EPYC, Intel Xeon).", "HSE06 single point in our DFT code, 3 runs (166 atoms): 586 to 864 s each on 16 vCPUs (AMD EPYC, Intel Xeon)."]}